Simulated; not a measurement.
{"formula": "MgCdTe2", "space_group": "Cm", "property": "Pockels effect", "method": {"name": "r²SCAN perturbation theory for χ⁽²⁾, the Raman tensors and the Born charges, and r²SCAN+rVV10 finite displacements for the vibrations at Γ, in a clamped cell at 0 K and at low optical frequency", "program": "The DFT code, with our own scripts for combining those by Veithen, Gonze and Ghosez's formula", "known_error": "In our tests on ten bulk crystals with gaps over 1.5 eV in r²SCAN, a main entry was typically 16% from the measured one and 0.6 to 1.3 times it, but three or four times off against films of AlN and GaN, and other entries were rougher."}, "notes": ["r is in Voigt's notation, with x along a, y along b and z normal to both. Symmetry gives the entries that aren't listed, and all change sign in the inverted crystal.", "Each largest value is over all polarisations of the light and directions of the field. The field's sense, which isn't given, is the one that makes r positive, and its parts' signs follow that.", "A field E changes the refractive index n by −n³rE/2.", "The electrons' and the ions' parts are given for the six largest entries only.", "The values leave out spin–orbit coupling.", "The remaining notes are on the crystal's structure and ground state.", "The gap in r²SCAN+rVV10 is typically 20 to 30% too narrow, by our tests.", "With spin–orbit coupling a gap in r²SCAN+rVV10 is usually too narrow, so it needn't be nearer the real one than the gap without."], "structure": {"cell": {"a": 15.197, "b": 4.586, "c": 7.92, "beta": 100.07}, "sites": [["Mg", "2a", 0, 0, 0], ["Mg", "2a", 0.2507, 0, 0.7508], ["Cd", "2a", 0.5011, 0, 0.5003], ["Cd", "2a", 0.7504, 0, 0.2471], ["Te", "2a", 0.065, 0, 0.6922], ["Te", "2a", 0.3123, 0, 0.4398], ["Te", "2a", 0.5613, 0, 0.1826], ["Te", "2a", 0.814, 0, 0.9322]], "relaxed_in": "r²SCAN+rVV10", "starting_structure": "a calculated one from the Alexandria database"}, "values": {"largest_r_pm_per_V": 4.34, "largest_n3r_pm_per_V": 64.6, "largest_n3r_over_the_permittivity_along_the_field_pm_per_V": 7.45, "of_the_largest_r": {"light_polarised": "at θ = 80° from z and φ = 0° from x", "field": "at θ = 82° from z and φ = 0° from x", "electrons_part_pm_per_V": 3.69, "ions_part_pm_per_V": 0.65, "clamped_permittivity_along_the_field": 8.63, "vibrations_that_give_most": [{"frequency_cm-1": 58, "part_pm_per_V": 0.6, "kinetic_energy": "64% on Te, 26% on Cd and 10% on Mg"}]}, "of_the_largest_n3r": {"light_polarised": "at θ = 58° from z and φ = 74° from x", "field": "at θ = 59° from z and φ = 72° from x", "refractive_index": 2.462, "r_pm_per_V": 4.33, "electrons_part_pm_per_V": 3.68, "ions_part_pm_per_V": 0.65, "vibrations_that_give_most": [{"frequency_cm-1": 42, "part_pm_per_V": 0.45, "kinetic_energy": "65% on Te, 24% on Cd and 10% on Mg"}, {"frequency_cm-1": 139, "part_pm_per_V": 0.11, "kinetic_energy": "53% on Cd and 47% on Te"}]}, "r_pm_per_V": {"r11": 3.97, "r42": -3.38, "r23": -3.31, "r31": -2.2, "r53": -2.11, "r21": -1.65, "r62": -1.62, "r33": 1.5, "r51": 1.47, "r13": 1.36}, "electrons_parts_pm_per_V": {"r11": 3.36, "r42": -2.85, "r23": -2.81, "r31": -1.9, "r53": -1.9, "r21": -1.42}, "ions_parts_pm_per_V": {"r11": 0.61, "r42": -0.53, "r23": -0.5, "r31": -0.3, "r53": -0.21, "r21": -0.23}, "refractive_indices_for_light_polarised": {"at θ = 55° from z and φ = 0° from x": 2.45, "at θ = 35° from z and φ = 180° from x": 2.454, "along b": 2.468}}, "ground_state": {"method": "r²SCAN+rVV10", "program": "dft", "energy_above_hull_meV_per_atom": 2, "magnetic_order": "none"}, "notes_on_the_results": {"notes": ["The electrons' response keeps r²SCAN's own gap, which is about 2.1 eV on its k-mesh, though a mesh can miss the band edges. The cell is clamped, as above its acoustic resonances, so the part that a piezoelectric strain adds is left out.", "The ratio of n³r to the clamped permittivity along the field is largest for about the same light and field as n³r."]}, "run_times": {"this_property": ["r²SCAN DFPT Raman tensors and χ⁽²⁾ with their ground state (8 atoms, 75 k-points, 320-point k-mesh for the density and further k-points of its own for the field's response): 13 min on 16 vCPUs (AMD EPYC).", "r²SCAN+rVV10 finite-difference Γ-point phonons with their ground state (8 atoms, 72 k-points): 1.8 min on 16 vCPUs (AMD EPYC).", "r²SCAN DFPT permittivity and Born charges with their ground state (8 atoms, 72 k-points, further k-points of its own for the field's response): 49 s on 16 vCPUs (AMD EPYC).", "Together these used 4.3 vCPU-hours."]}}